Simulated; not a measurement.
{"formula": "Rb2YCu3F12", "space_group": "C2", "property": "magnetic ground state among collinear orders", "method": {"name": "r²SCAN", "program": "dft", "known_error": "On insulators without a U in our tests, it told rightly whether a magnet has a net moment or is an antiferromagnet in 124 of 135, missed measured ordered moments by 0.4 μB on average, and gave an order to 9 of 22 that really have none. Its competing phases and elements may have used any of our builds. Put on one zero, their energies agreed within 0.13 meV per atom in nine of ten, but about one magnetic run in fifty ended in another state."}, "notes": ["The moments are spins alone, and a site's is that within a sphere whose radius is about 0.4 of its atom's shortest bond.", "A label such as Cu2 counts that element's sites, in the structure's order."], "caution": "Some of these results are doubtful; see the notes after them.", "values": {"magnetic_order": "antiferromagnetic", "kind_of_order_is_decided_in_this_method": true, "net_moment_μB_per_formula_unit": 0.0, "site_moments_μB": {"Cu2": [0.86, -0.86], "Cu1": [1.05, -1.05], "F2": [0.07, -0.07], "F3": [0.12, -0.12], "F1": [0.07, -0.07], "F4": [0.05, -0.05], "F5": [0.05, -0.05]}, "list_of_orders": [{"order": "parallel spins", "energy_meV_per_magnetic_atom": 0}, {"order": "spins opposed in none of the Cu–Cu pairs at 3.74 Å and all at 6.08 Å", "energy_meV_per_magnetic_atom": 0.2}, {"order": "spins opposed in 1/3 of the Cu–Cu pairs at 3.74 Å and 1/3 at 6.08 Å", "energy_meV_per_magnetic_atom": 12.6}, {"order": "spins opposed in 1/3 of the Cu–Cu pairs at 3.74 Å and 1/6 at 6.08 Å", "energy_meV_per_magnetic_atom": 12.6}, {"order": "the ground state's order (spins opposed in 2/3 of the Cu–Cu pairs at 3.74 Å and 1/3 at 6.08 Å)", "energy_meV_per_magnetic_atom": 40}]}, "structure": {"cell": {"a": 12.643, "b": 7.172, "c": 7.338, "beta": 122.64}, "sites": [["Rb", "4c", 0.1066, 0, 0.3843], ["Y", "2a", 0, 0.4909, 0], ["Cu", "2b", 0, 0.4835, 0.5], ["Cu", "4c", 0.2499, 0.2379, 0.999], ["F", "4c", 0.0908, 0.4839, 0.3522], ["F", "4c", 0.105, 0.2862, 0.6844], ["F", "4c", 0.1068, 0.6716, 0.6944], ["F", "4c", 0.127, 0.2527, 0.081], ["F", "4c", 0.1287, 0.7261, 0.0873], ["F", "4c", 0.2065, 0.9868, 0.9115]], "relaxed_in": "r²SCAN", "starting_structure": "a calculated one from the Alexandria database"}, "ground_state": {"method": "r²SCAN", "program": "dft", "energy_above_hull_meV_per_atom": 58}, "notes_on_the_results": {"notes": ["By their coarse meshes of k-points, the list's energies can be several meV off.", "The crystal's relaxation began in space group R-3m with 18 atoms in the primitive cell, and didn't keep that symmetry.", "Spins are opposed in all of the Cu2–Cu2 pairs at 3.59 Å and in all of the Cu1–Cu2 pairs at 3.74 Å. The spins form (010) layers 1.8 Å apart, two up and two down. The pairs that F bridges at over 140° are Cu–F–Cu at 3.59 Å (144°) and 3.74 Å (141°), all opposed; and Cu–F–Cu at 3.78 Å (147°), all parallel.", "This is the lowest state found from nine collinear starts. The list's distances and energies, per Cu, are from rougher runs with fewer k-points, on the structure relaxed from parallel spins. With the two compared states relaxed and with the full k-points, this state lies 10.8 meV per Cu below parallel spins. The list leaves out further states, from +40 up. In the list, the states at 0 and +0.2 are metals.", "This order ends lower than in the list, after a relaxation that strains the crystal by up to 4.2% and shifts atoms by up to 0.16 Å.", "Without a U, the gap in r²SCAN of a compound with moments on an open d shell can be several times too narrow."]}}